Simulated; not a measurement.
{"formula": "Sr6SeS5", "space_group": "C2/m", "property": "point defect", "of": {"defect": "F on Se's site"}, "method": {"name": "HSE06 supercell at one k-point, with the atoms held where r²SCAN+rVV10 left them after a search in PBEsol, and corrected for its size", "program": "VASP 6.6.1, with our DFT code for the band gap and the permittivities, and pydefect 0.10.1 for the correction"}, "notes": ["Charges from +1 to −1 were calculated, in a supercell of 48 atoms whose images lie 11.3 Å apart. There, at one mean-value k-point, away from Γ, VASP relaxed eleven defect structures with PBEsol, and then, with r²SCAN+rVV10, the best at each charge that the defect held. A relaxation stops, often at its first step in the second functional, once it is predicted to gain under 4 meV more in the first or 8 meV in the second, and that gain is counted. One that runs out of steps may have up to 50 meV left. The size correction (after Kumagai and Oba) uses a static permittivity of 10.3.", "Only the nearest neighbours are listed, so longer bonds may be left out.", "The remaining notes are on the crystal's structure and ground state.", "The gap in r²SCAN+rVV10 is typically 20 to 30% too narrow, by our tests."], "caution": "Some of these results are doubtful; see the notes after them.", "structure": {"cell": {"a": 7.416, "b": 12.844, "c": 7.414, "beta": 109.48}, "sites": [["Sr", "4i", 0.2543, 0, 0.7466], ["Sr", "8j", 0.2464, 0.3306, 0.7477], ["Se", "2a", 0, 0, 0], ["S", "2d", 0, 0.5, 0.5], ["S", "4g", 0, 0.3333, 0], ["S", "4h", 0, 0.1659, 0.5]], "relaxed_in": "r²SCAN+rVV10", "starting_structure": "a calculated one from the Alexandria database"}, "values": {"host_band_gap_eV": 3.35, "stable_charges": [1, 0], "transition_levels": [{"charges": "+1/0", "above_valence_band_eV": 3.3, "below_conduction_band_eV": 0.05, "kind": "shallow donor"}]}, "ground_state": {"method": "r²SCAN+rVV10", "program": "our DFT code", "energy_above_hull_meV_per_atom": 4, "magnetic_order": "none"}, "notes_on_the_results": {"notes": ["VASP then ran HSE06 on three of the defect's structures and on the perfect cell, with the atoms held. Those are the states that were stable in r²SCAN or might become so, and the hybrid hasn't tested any other charge. The valence-band top is the perfect cell's highest level, moved by r²SCAN's step from its k-point to the true top, and the gap of 3.4 eV is HSE06's by our DFT code.", "As the Fermi level rises through the gap, the defect's charge goes from +1 to 0. (+1/0) is shallow: no deeper state of its electron was found, and a hydrogen-like model with a calculated band mass of 0.41 free-electron masses binds it by roughly 0.052 eV. No negative state was found to be stable in the gap (though the crossing (+1/−1) lies only 0.21 eV inside the conduction band).", "Counting from the valence-band top, the study from r²SCAN+rVV10's energies, in the same gap, has (+1/0) at 3.21 eV.", "At a charge of +1, it has 3 Sr at 2.63 to 2.67 Å, where Se had 6 Sr at 3.07 Å (of which 3 Sr are now 3.54 Å away), and lies 0.6 Å off the site.", "At a charge of −1 the extra electrons spread widely from each of the search's usual starting structures that settled in PBEsol, whose conduction band lies too low. So three distorted starting structures were relaxed again at a k-point where that band lies 0.40 eV higher. The lowest structure that kept those electrons localised was relaxed in r²SCAN+rVV10 at the usual k-point, and kept them there too.", "A shallow level's depth isn't the hybrid's own, since the model takes its mass and permittivity from the study in r²SCAN. HSE06 often makes so wide a gap too narrow, by a few tenths of an eV or, in the widest, by over 2 eV, so levels may lie further from one edge or both than is given, and one just inside the true gap may be missed."], "on_the_method": {"known_error": "Twenty donors' levels were 0.13 eV from measured ones on average, but the eight deeper than 0.1 eV were 0.3 off and the worst 1.2."}}, "run_times": {"this_property": ["Our DFT code, r²SCAN single point, 2 runs (12 atoms): 9 s (3×3×3 k-mesh) and 21 s (5×5×5 k-mesh) on 4 vCPUs (AMD EPYC).", "Our DFT code, r²SCAN single point with band energies (12 atoms, 3×3×3 k-mesh, bands at 77 k-points): 9 s on 16 vCPUs (AMD EPYC).", "Our DFT code, r²SCAN single point with band energies, 2 runs (12 atoms, 3×3×3 k-mesh): 11 s (bands at 17 k-points) and 13 s (bands at 18 k-points) on 4 vCPUs (AMD EPYC).", "Our DFT code, HSE06 single point with band energies, 2 runs (12 atoms, 3×3×3 k-mesh): 45 s (bands at 3 k-points) and 54 s (bands at 1 k-point) on 16 vCPUs (AMD EPYC).", "Our DFT code, r²SCAN single point with band energies (12 atoms, 4×4×4 k-mesh, bands at 4 k-points): 11 s on 4 vCPUs (AMD EPYC).", "Our DFT code, r²SCAN DFPT Γ-point phonons, permittivity and Born charges with their ground state (12 atoms, 3×3×3 k-mesh, further k-points of its own for the field's response): 36 s on 16 vCPUs (AMD EPYC).", "pydefect, finite-size charge corrections, 12 runs: 2 to 3 s each on 4 vCPUs, summing to 27 s.", "Its runs, timed or not, include those on the perfect crystal, and the semilocal search for the defect's structures."]}}